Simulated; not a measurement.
{"formula": "La3Pd2Pt7", "space_group": "R-3m", "property": "orbital make-up of the electronic states", "method": {"name": "r²SCAN, with Löwdin's projections of the states", "program": "our DFT code", "known_error": "In our tests on 61 crystals, our DFT code and VASP agreed within 0.05 eV on a centre and 1 point on a share nine times in ten, but another choice of orbitals often changes a share by 10 to 60% of itself, and typically moves a centre by 0.1 eV, or by 0.3 for an early metal's d and 0.7 for a metal's p."}, "notes": ["Our DFT code projects the states on free atoms' orbitals, made orthogonal by Löwdin's method, and our own script averages over energy, so counts and shares are approximate.", "A shell's centre is the mean energy of the middle 80% of its filled states, over all its element's atoms, and its marks are the means around their 10% and 90% points. Its count includes its share of the bonds, so a formally empty shell has one too.", "Energies are from the Fermi level, and states are counted down to −12 eV, or −17 for La 5d. A shell may have gaps between its marks, so its centre is a mean and needn't be a level. Weight in a distant band can pull a mark far out, and the centre too.", "Densities of states are of both spins, and are converged to about 5%, except beside narrow peaks and in dips. Those at the Fermi level are averaged over about 0.1 eV, so beside a steep edge they take in its tail.", "The rest of the states lies in shells that aren't named, such as most elements' outer s, or in no orbital, as between the atoms. Most metals' empty p shells aren't projected on, so their neighbours' counts and shares take in part of that weight.", "The d shell of La is wide enough to take in part of the neighbours' states, so its weight in the filled states and at the Fermi level can be too high.", "The f shell of La is empty in the free atom, so its count is mixed in from other states, and its weight in the filled states and at the Fermi level depends much on the projection.", "These states are calculated without spin–orbit coupling, which would split Pt 5d."], "structure": {"cell": {"a": 5.443, "c": 27.073}, "sites": [["La", "3a", 0, 0, 0], ["La", "6c", 0, 0, 0.1389], ["Pd", "6c", 0, 0, 0.3326], ["Pt", "3b", 0, 0, 0.5], ["Pt", "18h", 0.1655, 0.8345, 0.2493]], "relaxed_in": "r²SCAN", "starting_structure": "a calculated one from the Alexandria database"}, "values": {"filled_shells": {"La 5d": {"electrons_per_atom": 2.1, "centre_eV": -3.37, "lower_mark_eV": -5.9, "upper_mark_eV": -0.7}, "La 4f": {"electrons_per_atom": 0.2, "centre_eV": -2.53, "lower_mark_eV": -4.9, "upper_mark_eV": -0.6}, "Pd 4d": {"electrons_per_atom": 9.3, "centre_eV": -2.8, "lower_mark_eV": -4.8, "upper_mark_eV": -1.2}, "Pt 5d": {"electrons_per_atom": 8.9, "centre_eV": -3.42, "lower_mark_eV": -5.4, "upper_mark_eV": -1.3}}, "states_at_the_fermi_level_per_eV_per_atom": 0.69, "mean_states_per_eV_per_atom_in_ranges_from_the_fermi_level": {"−1.5 to 0 eV": 0.74, "−0.3 to 0 eV": 0.7, "0 to 0.3 eV": 0.61, "0 to 1.5 eV": 0.56}, "shares_at_the_fermi_level_percent": {"Pt 5d": 46, "La 5d": 21, "Pd 4d": 8, "La 4f": 2, "the rest": 22}, "states_at_the_fermi_level_per_eV_per_atom_of_its_element": {"La 5d": 0.57, "La 4f": 0.067, "Pd 4d": 0.35, "Pt 5d": 0.55}}, "ground_state": {"method": "r²SCAN", "program": "our DFT code", "energy_above_hull_meV_per_atom": 0, "magnetic_order": "none"}, "notes_on_the_results": {"notes": ["Within 1.5 eV of the Fermi level the density of states, per eV and atom and averaged over about 0.1 eV, is highest (1.32) at the lower end of that range. Within 1.5 eV of the Fermi level it is lowest (0.27) at +0.55 eV."]}, "run_times": {"this_property": ["Our DFT code, r²SCAN single point with density of states (12 atoms, 8×8×8 k-mesh, 14×14×14 k-mesh for the density of states): 45 s on 16 vCPUs (AMD EPYC)."]}}